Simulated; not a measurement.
{"material": "amorphous SiO₂/largely crystalline HfO₂ with an oxide layer of 75% Zr and 25% Dy", "family": "dipole layers between amorphous silica and largely crystalline hafnia", "design": {"dopant": "Dy", "codopant": "Zr", "share": 75}, "added_cations_1e14_per_cm2": {"Dy": 1.81, "Zr": 5.44}, "method": "Learned potentials made this structure. NEP89 quenched the two films, and PET-MAD relaxed them, and then, with every mass set to 25 u, melted the middle of the stack at 5000 K, held it at 3200 K for 4.5 ps, cooled it to 1400 K in 9 ps and then to 100 K, and relaxed it. r²SCAN in our DFT code at 500 eV (PAW, Γ point, dipole correction) then relaxed it for up to 12 steps, towards 0.12 eV/Å. Atoms tagged 0 stayed where the potentials put them, and those tagged 2 moved as one body. The undoped stacks' and crystalline oxides' values were calculated beforehand in our DFT code, with the same PAW files. A threshold shift is the vacuum step of a blank, which is the same stack with a layer of HfO₂, less this stack's. The learned potential is poor for open 4f shells, so it melted Y in place of Dy, and only the DFT relaxation tells the two apart. There Dy is trivalent, with its 4f electrons held in the core, so their levels are left out of the gap.", "check_against_measurements": "This method missed its check: for six elements, differences between mean shifts were 0.32 V off, where 0.25 was allowed and predicting no change gives 0.44. That supports a large change's direction, and not its size. The other quantities are unchecked. Measured with Dy alone, in other stacks: about −0.25 V from a 1 nm cap, of which an unknown share reached the interface (Van Elshocht et al., Journal of Vacuum Science and Technology B 27, 209, 2009). No measured shift was compared for Zr.", "limits": "There is no silicon channel, gate metal or fixed charge, and the layer was put at the interface by hand. The potentials have no explicit long-range electrostatics. PET-MAD's energies favour large dipoles more than r²SCAN's do, so it probably exaggerates differences between layers. The slab's free faces can set its gap. The melt's height is fixed by an assumed volume for each oxide, which the added thickness mostly repeats.", "note": "This is one small glass. Its step scatters from glass to glass by 0.6 to 1.2 V, depending on the layer, so only the mean of many is a prediction. A state's shares are as our DFT code divides it among the atoms, and another division would give other shares.", "caution": "Some of these results are doubtful; see the notes after them.", "zero_of_the_shifts": "The blank only adds HfO₂ to HfO₂, which should shift nothing, yet its vacuum step lies 0.26 ± 0.05 V from that of the stack with no layer, for an unknown cause. So the zero of these shifts is unsure by about that much, and those from the blank were mostly more negative than the measured ones. This layer's mean shift is negative from the blank and positive from the stack with no layer, so the calculation doesn't show which way it moves a threshold.", "threshold_shift_of_all_cells_V": {"mean": -0.199, "standard_error": 0.063, "cells": 128, "mean_from_the_stack_with_no_layer": 0.065}, "r2SCAN": {"vacuum_step_hafnia_less_silica_eV": -1.979, "slab_gap_eV": 3.889, "highest_filled_state_shares": {"O": 0.95, "Si": 0.03, "Hf": 0.0, "Zr": 0.01, "Dy": 0.01}, "lowest_empty_state_shares": {"O": 0.39, "Si": 0.0, "Hf": 0.6, "Zr": 0.01, "Dy": 0.0}, "threshold_shift_V": 0.684, "largest_force_left_eV_per_angstrom": 0.104, "dopants": {"Dy": {"effective_coordination_number": 5.49, "oxygen_bond_angstrom": 2.303, "share_of_its_oxygens_on_Si": 0.8, "share_of_its_oxygens_on_Hf": 0.0}, "Zr": {"effective_coordination_number": 4.8, "oxygen_bond_angstrom": 2.063, "share_of_its_oxygens_on_Si": 0.52, "share_of_its_oxygens_on_Hf": 0.41}}, "Si_O_Si_bridges": 36, "oxygens_on_one_Si": 25, "O_O_bonds": 0}, "structure_from_the_learned_potentials": {"cell_angstrom": [10.5, 10.5, 29.0], "elements": "O O Si O O O O Si O O O Si O O O Si O Si Si O O O O O O O Si O Si Si O O O Si O O Si O Si O Si O O O O Si O O Si O Si O O O O Si O O Si O O Si Si O O Si Si O Si Si O O O O Hf O O O O O O O O O Hf Hf O Hf Hf O O Hf O Hf O O O Hf O Hf Hf O O O O O O Hf Hf O O O Hf Hf O O Hf O Hf O O Hf O O O Hf O O O O Hf Hf O Hf O O O Hf O O O O Hf Hf O O O O O Zr O Zr O Dy Zr O O O Zr O Zr O Zr O O O Dy", "tags": "10001001100001100100101100100110101011111001100111110011100001001111001122121112221222121112211211212121222122111212121122221221111222112111212111111111111111111111111", "positions_angstrom": [[6.376, 8.628, 9.791], [10.329, 9.98, 5.397], [3.38, 1.358, 6.1], [6.757, 5.049, 8.294], [0.849, 9.342, 9.894], [6.169, 8.656, 5.596], [4.841, 9.188, 7.779], [8.198, 0.383, 19.955], [4.782, 6.588, 8.937], [3.032, 5.545, 5.172], [8.821, 7.913, 5.473], [7.364, 7.682, 6.14], [7.902, 3.769, 6.325], [7.546, 1.713, 9.666], [6.38, 2.674, 11.722], [0.332, 0.782, 6.215], [10.494, 8.426, 7.505], [3.906, 2.202, 9.16], [10.331, 9.633, 8.594], [9.469, 2.91, 8.321], [2.872, 5.527, 11.127], [4.723, 3.605, 8.921], [5.738, 5.164, 10.842], [8.828, 9.528, 9.179], [10.488, 4.592, 6.617], [1.016, 7.548, 5.206], [1.367, 5.318, 10.732], [3.54, 8.05, 5.834], [9.413, 3.357, 6.76], [6.123, 9.506, 12.899], [5.808, 4.991, 15.687], [0.295, 0.471, 7.819], [2.677, 2.021, 10.144], [10.304, 8.426, 5.875], [4.466, 9.832, 13.229], [1.853, 0.997, 5.779], [0.75, 8.427, 11.287], [3.481, 7.004, 14.169], [6.408, 1.371, 10.757], [8.961, 4.902, 15.278], [5.012, 3.892, 14.772], [9.912, 2.078, 5.893], [6.963, 6.157, 5.836], [8.564, 4.157, 10.378], [1.038, 4.838, 9.187], [3.625, 4.202, 5.938], [1.872, 6.428, 7.337], [3.891, 8.684, 10.26], [7.837, 8.23, 9.264], [4.984, 1.176, 9.964], [5.424, 5.079, 9.236], [0.54, 6.807, 10.915], [3.558, 1.579, 7.707], [3.666, 2.724, 5.248], [5.744, 2.483, 15.292], [4.944, 8.263, 9.127], [0.92, 9.232, 14.513], [4.324, 0.111, 5.633], [2.386, 6.914, 5.853], [5.187, 4.408, 6.305], [7.48, 7.823, 7.74], [8.867, 2.68, 9.793], [4.714, 9.126, 6.178], [2.556, 3.998, 7.161], [9.861, 1.887, 10.796], [10.028, 6.058, 14.989], [6.315, 4.236, 12.081], [5.17, 4.309, 13.214], [6.7, 4.818, 6.682], [1.29, 4.928, 7.573], [1.619, 1.123, 12.633], [8.418, 7.057, 10.199], [6.325, 5.819, 23.764], [1.075, 8.573, 22.003], [2.525, 3.216, 18.305], [1.067, 5.846, 21.812], [9.27, 1.604, 13.928], [2.424, 7.681, 16.43], [0.948, 9.456, 18.223], [4.579, 8.575, 21.992], [4.578, 0.6, 21.807], [6.325, 0.569, 23.759], [9.816, 7.408, 15.904], [2.823, 5.821, 23.758], [9.828, 9.693, 22.301], [8.073, 1.856, 23.396], [2.786, 4.639, 20.146], [8.074, 7.105, 23.394], [1.117, 0.43, 19.676], [2.865, 9.875, 20.113], [0.578, 1.974, 18.536], [4.575, 1.858, 23.39], [4.574, 3.324, 22.001], [4.47, 0.902, 19.784], [6.09, 7.956, 12.521], [9.825, 8.258, 23.828], [3.584, 4.988, 17.709], [6.405, 8.879, 18.461], [6.323, 8.26, 23.816], [4.342, 5.886, 19.409], [4.575, 7.11, 23.385], [6.175, 5.073, 19.925], [6.323, 3.01, 23.825], [8.411, 1.925, 19.545], [1.071, 3.321, 22.001], [9.822, 5.816, 23.764], [8.081, 8.57, 22.003], [9.57, 8.563, 17.622], [9.82, 4.44, 22.294], [9.822, 3.008, 23.821], [7.627, 4.933, 12.682], [8.261, 9.903, 18.548], [9.505, 3.224, 18.561], [2.821, 4.441, 22.294], [2.71, 1.878, 19.857], [2.828, 8.26, 23.815], [7.518, 4.197, 16.306], [9.828, 0.568, 23.773], [8.005, 0.804, 15.421], [4.762, 7.528, 18.218], [2.822, 3.009, 23.821], [2.828, 9.692, 22.29], [8.08, 0.594, 21.816], [4.576, 5.845, 21.808], [8.158, 4.786, 18.051], [1.073, 1.856, 23.393], [2.829, 0.568, 23.758], [0.844, 4.487, 18.158], [4.946, 2.209, 18.398], [6.665, 7.739, 20.051], [4.683, 1.116, 16.638], [6.325, 4.441, 22.295], [8.071, 3.317, 22.001], [1.072, 7.107, 23.392], [9.712, 4.581, 20.175], [4.592, 10.088, 18.293], [8.072, 5.844, 21.812], [0.948, 5.845, 19.661], [3.443, 4.014, 15.007], [6.509, 10.446, 20.105], [1.07, 0.598, 21.812], [8.435, 2.457, 16.728], [6.331, 9.693, 22.29], [7.881, 6.223, 19.586], [3.565, 9.983, 16.056], [2.884, 2.056, 16.82], [6.502, 0.084, 11.706], [9.983, 8.953, 12.136], [2.488, 7.126, 19.344], [2.846, 8.926, 14.543], [9.675, 6.718, 13.523], [9.592, 8.8, 14.101], [1.015, 5.482, 15.158], [4.118, 7.113, 11.967], [0.112, 2.251, 12.558], [9.919, 7.114, 19.17], [7.754, 7.516, 17.768], [2.147, 8.614, 12.124], [2.977, 8.693, 18.04], [6.479, 0.13, 16.577], [9.05, 5.713, 11.516], [7.37, 9.814, 13.992], [2.865, 5.78, 15.737], [0.397, 4.436, 11.773], [9.757, 10.261, 20.304], [9.224, 9.893, 15.987], [3.062, 0.15, 11.276]]}, "structure_after_r2SCAN": {"cell_angstrom": [10.5, 10.5, 29.0], "elements": "O O Si O O O O Si O O O Si O O O Si O Si Si O O O O O O O Si O Si Si O O O Si O O Si O Si O Si O O O O Si O O Si O Si O O O O Si O O Si O O Si Si O O Si Si O Si Si O O O O Hf O O O O O O O O O Hf Hf O Hf Hf O O Hf O Hf O O O Hf O Hf Hf O O O O O O Hf Hf O O O Hf Hf O O Hf O Hf O O Hf O O O Hf O O O O Hf Hf O Hf O O O Hf O O O O Hf Hf O O O O O Zr O Zr O Dy Zr O O O Zr O Zr O Zr O O O Dy", "tags": "10001001100001100100101100100110101011111001100111110011100001001111001122121112221222121112211211212121222122111212121122221221111222112111212111111111111111111111111", "positions_angstrom": [[6.331, 8.565, 9.79], [10.329, 9.98, 5.397], [3.38, 1.358, 6.1], [6.757, 5.049, 8.294], [0.867, 9.368, 9.857], [6.169, 8.656, 5.596], [4.841, 9.188, 7.779], [7.657, 0.875, 19.578], [4.717, 6.587, 8.782], [3.032, 5.545, 5.172], [8.821, 7.913, 5.473], [7.364, 7.682, 6.14], [7.902, 3.769, 6.325], [7.454, 1.822, 9.647], [6.148, 2.761, 11.703], [0.332, 0.782, 6.215], [10.494, 8.426, 7.505], [3.832, 2.262, 9.136], [10.331, 9.633, 8.594], [9.469, 2.91, 8.321], [2.803, 5.586, 11.072], [4.723, 3.605, 8.921], [5.754, 5.295, 10.715], [8.822, 9.522, 9.177], [10.488, 4.592, 6.617], [1.016, 7.548, 5.206], [1.299, 5.348, 10.708], [3.54, 8.05, 5.834], [9.413, 3.357, 6.76], [5.938, 9.659, 12.75], [5.298, 5.503, 15.383], [0.295, 0.471, 7.819], [2.573, 2.116, 10.086], [10.304, 8.426, 5.875], [4.32, 10.08, 12.963], [1.853, 0.997, 5.779], [0.615, 8.458, 11.229], [3.299, 7.427, 14.04], [6.294, 1.473, 10.704], [8.659, 5.244, 15.246], [4.557, 4.356, 14.472], [9.912, 2.078, 5.893], [6.963, 6.157, 5.836], [8.513, 4.144, 10.411], [0.983, 4.852, 9.172], [3.625, 4.202, 5.938], [1.872, 6.428, 7.337], [3.831, 8.644, 10.22], [7.809, 8.233, 9.26], [4.876, 1.212, 9.936], [5.381, 5.114, 9.149], [0.454, 6.831, 10.902], [3.558, 1.579, 7.707], [3.666, 2.724, 5.248], [5.322, 3.002, 15.039], [4.904, 8.233, 9.097], [0.493, 9.544, 14.271], [4.324, 0.111, 5.633], [2.386, 6.914, 5.853], [5.187, 4.408, 6.305], [7.48, 7.823, 7.74], [8.831, 2.698, 9.777], [4.714, 9.126, 6.178], [2.556, 3.998, 7.161], [9.847, 1.867, 10.731], [9.722, 6.379, 14.897], [6.168, 4.349, 11.978], [4.891, 4.683, 12.927], [6.7, 4.818, 6.682], [1.29, 4.928, 7.573], [1.596, 1.044, 12.627], [8.383, 7.047, 10.183], [5.772, 6.372, 23.394], [0.521, 9.126, 21.633], [1.972, 3.696, 17.946], [0.513, 6.398, 21.442], [9.123, 1.756, 13.704], [1.947, 8.148, 16.077], [0.447, 9.922, 17.916], [4.025, 9.128, 21.622], [4.024, 1.152, 21.437], [5.772, 1.122, 23.389], [9.416, 7.768, 15.718], [2.269, 6.373, 23.388], [9.274, 10.246, 21.931], [7.52, 2.409, 23.026], [2.247, 5.153, 19.798], [7.52, 7.658, 23.024], [0.594, 0.927, 19.31], [2.343, 10.387, 19.754], [0.054, 2.458, 18.169], [4.021, 2.41, 23.02], [4.02, 3.876, 21.631], [3.966, 1.378, 19.406], [5.962, 8.085, 12.518], [9.271, 8.81, 23.458], [3.15, 5.409, 17.429], [5.883, 9.313, 18.084], [5.769, 8.813, 23.445], [3.84, 6.408, 19.111], [4.021, 7.662, 23.015], [5.631, 5.519, 19.654], [5.769, 3.563, 23.455], [7.876, 2.411, 19.158], [0.517, 3.873, 21.63], [9.268, 6.368, 23.394], [7.527, 9.122, 21.633], [9.09, 8.995, 17.362], [9.266, 4.992, 21.924], [9.268, 3.561, 23.451], [7.479, 4.931, 12.698], [7.72, 10.354, 18.207], [8.973, 3.713, 18.188], [2.268, 4.994, 21.924], [2.207, 2.37, 19.463], [2.275, 8.812, 23.445], [7.003, 4.57, 15.936], [9.275, 1.12, 23.403], [7.717, 1.141, 15.169], [4.23, 7.971, 17.811], [2.269, 3.562, 23.451], [2.274, 10.245, 21.92], [7.527, 1.147, 21.446], [4.022, 6.398, 21.438], [7.493, 5.168, 17.725], [0.52, 2.409, 23.023], [2.276, 1.121, 23.387], [0.308, 4.979, 17.824], [4.579, 2.618, 18.042], [6.066, 8.156, 19.676], [4.257, 1.566, 16.292], [5.771, 4.994, 21.925], [7.518, 3.869, 21.631], [0.518, 7.66, 23.022], [9.152, 5.081, 19.802], [4.098, 10.544, 17.926], [7.519, 6.397, 21.442], [0.428, 6.338, 19.311], [2.987, 4.477, 14.611], [5.983, 10.902, 19.757], [0.517, 1.151, 21.442], [7.979, 2.855, 16.383], [5.778, 10.245, 21.92], [7.341, 6.664, 19.216], [3.082, 10.479, 15.704], [2.461, 2.56, 16.487], [6.496, 0.146, 11.557], [9.786, 9.028, 11.927], [1.961, 7.611, 18.968], [2.43, 9.329, 14.222], [9.389, 6.91, 13.38], [9.206, 9.044, 13.85], [0.723, 5.871, 15.066], [4.03, 7.161, 11.97], [0.114, 2.265, 12.474], [9.377, 7.591, 18.916], [7.249, 7.951, 17.439], [1.987, 8.7, 12.076], [2.465, 9.183, 17.656], [6.033, 0.545, 16.177], [8.957, 5.726, 11.522], [7.16, 10.029, 13.85], [2.607, 6.244, 15.534], [0.334, 4.467, 11.756], [9.22, 10.774, 19.934], [8.905, 10.274, 15.774], [2.941, 0.164, 11.084]]}, "notes_on_the_results": {"known_limit": "Where our DFT code holds a lanthanide's 4f shell in the core, it uses pslibrary's PAW files with an added f projector. That projector was set by agreement with VASP, so a repeat in VASP isn't wholly independent. "}, "run_times": ["melt and quench of 2 cells with the learned potential PET-MAD, 64 runs (167 atoms): 2,020 to 5,222 s each on 4 vCPUs (AMD EPYC, Intel Xeon).", "r²SCAN relaxation in our DFT code, 128 runs (167 atoms): 122 to 805 s each on 16 vCPUs (AMD EPYC, Intel Xeon).", "HSE06 single point in our DFT code, 4 runs (167 atoms): 458 to 646 s each on 16 vCPUs (AMD EPYC)."]}